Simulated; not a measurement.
{"formula": "Mg4ZrAg", "space_group": "P4/mmm", "property": "surface energy and work function", "of": {"face": "(0 0 1)", "terminations": ["Mg, with Ag at 1.63 Å beneath it as cut", "Mg, with Zr at 2.08 Å beneath it as cut"]}, "method": {"name": "r²SCAN on a slab", "program": "dft", "known_error": "In our r²SCAN tests, work functions were 0.2 eV too low on average and up to 0.7 (37 faces of 16 crystals), and five elements' mean surface energies within 21% of measurement; compounds' are untested."}, "notes": ["The surface stress is rough: in our test on one face of a metal, it went from 0.8 to 1.9 N/m with the mesh and the thickness.", "The cut breaks 36.9 Mg–Mg (3.09 Å) bonds per nm², for the two new faces together.", "The slab's two sides differ, so its energy and stress are their means, and any pair of numbers is in the order of the terminations.", "The slab is bare and stoichiometric. A learned potential (PET-OMat) chose its cut and starting positions, from which r²SCAN relaxed it, with its middle held. A reconstruction may have been missed, and no other thickness was tried."], "structure": {"cell": {"a": 3.291, "c": 11.466}, "sites": [["Mg", "2g", 0, 0, 0.3581], ["Mg", "2h", 0.5, 0.5, 0.1809], ["Zr", "1a", 0, 0, 0], ["Ag", "1d", 0.5, 0.5, 0.5]], "relaxed_in": "r²SCAN", "starting_structure": "a calculated one from the Alexandria database", "slab": {"atoms": 6, "thickness_A": 11.5, "surface_cell": {"a": 3.29, "b": 3.29, "gamma": 90.0}}}, "values": {"mean_surface_energy_J_per_m2": 0.77, "work_function_eV": [3.05, 3.07], "mean_tensile_surface_stress_averaged_over_directions_N_per_m": 0.4, "outer_atoms_move_out_from_slab_middle_A": [{"Mg": -0.08}, {"Mg": -0.05}]}, "ground_state": {"method": "r²SCAN", "program": "dft", "energy_above_hull_meV_per_atom": 26, "magnetic_order": "none"}, "run_times": {"this_property": ["The learned potential PET-OMat, first guess at the structure, which DFT may not use (6 atoms): 13 s on 4 vCPUs (AMD EPYC).", "The learned potential PET-OMat, screening and relaxations of candidate slabs, 3 runs (at most 112 atoms): from 37 s (1 face) to 4.2 min (14 faces) on 16 vCPUs (AMD EPYC), summing to 6.1 min.", "r²SCAN relaxation in a fixed cell (6 atoms, 121 k-points, cell with vacuum, 5 steps): 29 s on 4 vCPUs (Intel Xeon).", "r²SCAN relaxation in a fixed cell, 3 runs (cell with vacuum): from 70 s (30 atoms, 44 k-points, 6 steps) to 4.7 min (60 atoms, 22 k-points, 6 steps) on 16 vCPUs (Intel Xeon), summing to 7.3 min.", "r²SCAN single point, 4 runs (6 atoms): from 27 s (289 k-points, cell with vacuum) to 64 s (1,785 k-points) on 4 vCPUs (Intel Xeon), summing to 2.7 min.", "r²SCAN single point, 4 runs: from 13 s (12 atoms, 1,020 k-points) to 3.0 min (60 atoms, 51 k-points, cell with vacuum) on 16 vCPUs, summing to 4.8 min.", "Together these used 5.1 vCPU-hours.", "These runs were for 4 cuts of its faces together."]}}